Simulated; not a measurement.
{"formula": "SrZnOSe", "space_group": "P2_12_12_1", "property": "relaxed structure and formation energy", "method": {"name": "r²SCAN", "program": "dft", "known_error": "On compounds other than oxides and halides in our tests, it missed measured formation enthalpies by 0.06 eV per atom and volumes by 1.6% on average. Its competing phases and elements may have used any of our builds. Put on one zero, their energies agreed within 0.13 meV per atom in nine of ten, but about one magnetic run in fifty ended in another state."}, "notes": ["A learned potential took the relaxation's first steps, and DFT finished it. No distortion of lower symmetry was looked for, except any that an order of spins or orbitals brings, so the crystal may be unstable against one.", "The hull is built from a list of measured and predicted phases of these elements, in the same method. Most of those were relaxed by a learned potential and then loosely by DFT, which in a few left the potential's cell as it was.", "The gap in r²SCAN is typically 20 to 30% too narrow, by our tests."], "structure": {"cell": {"a": 6.043, "b": 6.931, "c": 7.758}, "sites": [["Sr", "4a", 0.0987, 0.0144, 0.157], ["Zn", "4a", 0.0831, 0.6687, 0.8957], ["O", "4a", 0.1266, 0.2145, 0.4147], ["Se", "4a", 0.1096, 0.3177, 0.8547]], "relaxed_in": "r²SCAN", "before_relaxation": {"source": "a calculated one from the Open Quantum Materials Database", "space_group": "P2_12_12_1", "cell": {"a": 6.088, "b": 6.954, "c": 7.749}, "sites": [["Sr", "4a", 0.0966, 0.0097, 0.1586], ["Zn", "4a", 0.0803, 0.6676, 0.8901], ["O", "4a", 0.1294, 0.2117, 0.4144], ["Se", "4a", 0.112, 0.3149, 0.8609]]}}, "values": {"formation_energy_eV_per_atom": -1.953, "energy_above_hull_meV_per_atom": 53, "cohesive_energy_eV_per_atom": 4.11, "band_gap_eV": 2.77, "gap_is_direct": true, "least_direct_gap_eV": 2.77, "density_g_per_cm3": 5.07, "volume_Å3_per_atom": 20.31, "magnetic_order": "none", "dimensions_of_bonding": 3, "is_polar": false, "nearest_neighbours_Å": {"Zn–O": 1.94, "Sr–O": 2.44, "Zn–Se": 2.46}, "neighbours": {"Sr": "3 O (1 at 2.44, 1 at 2.55 and 1 at 2.97 Å, the nearest two 133° apart), 2 Zn at 3.14 and 3.22 Å and 4 Se at 3.15 to 3.30 Å", "Zn": "2 O at 1.94 and 1.97 Å (117° apart) and 2 Se at 2.46 and 2.49 Å [ZnO₂Se₂ tetrahedron, angles 102 to 117°]", "O": "2 Zn at 1.94 and 1.97 Å (135° apart) and 3 Sr (1 at 2.44, 1 at 2.55 and 1 at 2.97 Å)", "Se": "2 Zn at 2.46 and 2.49 Å (119° apart) and 4 Sr at 3.15 to 3.30 Å"}, "shortest_distances_of_other_pairs_Å": {"Zn–Zn": 3.61, "Sr–Sr": 3.94}, "lowest_mixture_of_other_formulas": [{"formula": "ZnO", "space_group": "P6_3mc", "share_of_atoms": 0.5, "formation_energy_eV_per_atom": -1.636, "structure_is_from": "the Materials Project"}, {"formula": "SrSe", "space_group": "Fm-3m", "share_of_atoms": 0.5, "formation_energy_eV_per_atom": -2.376, "structure_is_from": "the Materials Project"}], "energy_above_that_mixture_meV_per_atom": 53}, "notes_on_the_results": {"notes": ["Through its 3 O and 4 Se, Sr shares a face with 1 Zn, edges with 6 Sr and 3 Zn, and corners with 6 Sr and 5 Zn. Through its 2 O and 2 Se, Zn shares a face with 1 Sr, edges with 3 Sr, and corners with 5 Sr and 4 Zn (Zn–O/Se–Zn 119 to 135°).", "The formation energy is relative to fcc Sr (ferromagnetic in r²SCAN, unlike the real metal; the moments lower that metal by about 8 meV per Sr atom), hcp Zn, O₂ molecules and trigonal Se.", "Another structure of this formula, one from OQMD in space group P6_3mc, lies 53 meV per atom below the crystal. That structure has a formation energy of −2.006 eV per atom and 20.7 Å³ per atom, and is listed with 8 atoms in its primitive cell. On its own mesh of k-points, that structure's gap is 2.6 eV in r²SCAN.", "No moments survive from a start with parallel spins.", "The band gap is direct, at Γ."]}, "run_times": {"relaxation_and_ground_state": ["The learned potential PET-MAD, first guess at the structure, which DFT may not use (16 atoms): 13 s on 4 vCPUs (AMD EPYC).", "r²SCAN single point, 2 runs (16 atoms): 16 s (36 k-points, spin-polarised) and 64 s (120 k-points) on 4 vCPUs.", "r²SCAN relaxation (16 atoms, 36 k-points, 5 steps): 55 s on 4 vCPUs (Intel Xeon).", "r²SCAN single point with band energies (16 atoms, 36 k-points, bands at 55 k-points): 12 s on 16 vCPUs (Intel Xeon).", "r²SCAN single point with band energies (16 atoms, 36 k-points, bands at 4 k-points): 29 s on 4 vCPUs (Intel Xeon).", "Together these used 15 vCPU-minutes."]}}